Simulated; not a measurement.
{"title": "A matched pair for the selective deposition of HfO₂: Hf(NMe₂)₄, with SiH₃(nBu) as the inhibitor, on W(110) and on Si₃N₄", "precursor": "Hf(NMe₂)₄ [tetrakis(dimethylamido)hafnium]", "inhibitor": "SiH₃(nBu) [butylsilane]", "series": ["Selective deposition: each precursor, after SiH₃(nBu) [butylsilane], on two surfaces. The first is bare W(110), and the second is amorphous Si₃N₄ with 4.3 NH₂ and 4.3 NH per nm²", "Selective deposition: Hf(NMe₂)₄ [tetrakis(dimethylamido)hafnium], after each inhibitor, on two surfaces. The first is bare W(110), and the second is amorphous Si₃N₄ with 4.3 NH₂ and 4.3 NH per nm²"], "method": "Plane-wave PAW DFT, on periodic slabs. Learned potentials quenched any glass and proposed the poses and paths, and r²SCAN+rVV10 refined the lowest, so it gives the structures, bond lengths and charges. The other functionals' energies are single points on those structures, with hybrids only where the slab has a gap. A lower pose or path may exist, and only a few sorts of first reaction were searched. On a layer those were up to three sorts at what is left of the surface, and one attack on the inhibitor.", "known_errors": "Such calculations failed our test of whether they predict a measured selectivity. A kinetic rule, which we fixed beforehand, turned their energies into a call of growth on one surface, on the other, or with no selectivity. It was right for 22 of 50 published cases (44%), where always saying “no selectivity” is right for 25. Of the 25 selective cases it got 6 and had 3 backwards, and it called 9 of the other 25 selective. Where all the functionals agreed it was right for 19 of 38. On 24 further cases it got 11, as does that same guess. This tests the slabs, the energies and that rule together, and says nothing of any one energy's accuracy. The simpler comparisons of rates that are given here weren't tested themselves, and neither they nor the methods' agreement should be read as a forecast of whether or where a film grows. Each surface is one small, ideal patch, which is taken to stay as it is. A rate is that of the most reactive site that was found, however scarce, so a face with few such sites can seem as reactive as one with many. Steps, grain boundaries, dirt, later reactions, the precursor's decomposition in the gas and the growth of nuclei are left out, so a ratio of first steps' rates isn't a film's selectivity. This method's transition states missed our check against measurements: r²SCAN+rVV10 put 18 of 19, mostly of small molecules on silicon and metals, lower against the gas than experiments do, and was off by 0.38 eV on average (76% of their mean size, or 3.7 decades in a rate at 250 °C), and rev-vdW-DF2 by 0.30 eV (59%). A second check judged r²SCAN+rVV10's mean errors by pass marks that we fixed beforehand. Its measurements are mostly of small molecules, and its desorptions mostly of weakly bound ones, near 200 K. The 55 free-energy barriers to desorption from metals were 22% off, mostly too high, which passes, but is no better than guessing one value for all (rev-vdW-DF2 was 30% off, mostly too low, and misses). Without Au and Ag r²SCAN+rVV10's error is 32%, which would miss. The 31 on bare oxides and graphite were 18% off, which passes (rev-vdW-DF2 was 29% off, and misses). The 20 prefactors of desorption were 1.5 decades off, mostly too high, which only just passes, but is no better than guessing one value for all. The 16 free-energy barriers to a first reaction on metals were 26% off, mostly too low, which misses (rev-vdW-DF2 was 26% off, mostly too low, and misses). The 14 free-energy barriers to a layer's decomposition on metals were 51% off, mostly too high, which misses, and is no better than guessing one value for all (rev-vdW-DF2 was 50% off, and misses). The worst was four times too high, in a perfect layer that left its fragments no free site, and 3 more layers gave no value. The 10 chances that a precursor reacts at a collision were 4.2 decades off, too high in 8, which misses, and is no better than guessing one value for all (rev-vdW-DF2 was 4.0 decades off, too high in 8, and misses). About half of those references are our estimates from the dose that saturates a face, whereas the calculation is for its best site. The 12 chances that H₂ or CH₄ reacts at a collision with a metal were 1.6 decades off, too high in 12, which passes (rev-vdW-DF2 was 1.0 decades off, too high in 10, and passes). The 43 full layers' densities were 27% off, which misses. On metals the outcome was right for 42 of 43 molecules that react on heating, and 18 of 27 that leave whole, which misses. Another 5 of its slowest cases hadn't ended. No rate was checked for a precursor of Mo, Ru or Hf, on a native oxide, or for any precursor on a layer. The Si₃N₄ slab isn't in its lowest form. The values here count from the slab as it was prepared, unless they say otherwise.", "definitions": "Energies are electronic ones, in eV, with no zero-point term. A binding energy, a top and a reaction energy count from the surface and the molecule apart, and are negative where they lie lower. A reaction's top is its highest saddle, or what stands in for one, and its products may lie higher still. Its barrier is that top above the whole molecule's bound state, as it's given. No barrier was searched between that state and the gas or a path's start, so the desorption barrier is taken as the binding's size. A reaction's values are those of the site where its path was followed, and its product may lie lower at another. A table of the fastest reaction's rates takes each method's own fastest at each temperature. But on a layer each reaction's way in from the gas was followed too, and gives the top where it's the harder step. A layer's loss counts from the intact layer, with any co-reactant apart. It's that of one of the better-held molecules, so a weaker one may go sooner, and the last ones later. A method that has no value for it is given r²SCAN+rVV10's in the fates. Those and the uptakes are a freshly dosed layer's, before any co-reactant. A star marks what is bound to the surface, and ·H a molecule or ligand that has taken up a hydrogen.", "rates": {"about": "Rates are by transition-state theory, from each named method's energies on r²SCAN+rVV10's structures, with a value for each temperature. The spread is the range of the methods' logarithms. rev-vdW-DF2 and optB88-vdW are close kin, so their agreement shows little. Gases are ideal, with their translation, rigid rotation, symmetry number and spin. Calculated vibrations are r²SCAN+rVV10's harmonic ones, of the whole molecule and of the surface's light atoms that it engages. A small imaginary one counts as real, and any under 50 cm⁻¹ is raised to that. Estimated vibrations come from a rule of ours, which turns a gas's rigid motions into soft vibrations and is fitted to calculated ones, so their prefactors are only typical ones. On 919 calculated states, most of them outside that fit, it misses the free energy's thermal part by 12% on average (about 13-fold in a rate at 280 °C), and by far more with bulky ligands, so it's shifted to match a like calculated state where there is one. For a bulky precursor that is bonded or reacting on an insulator's layer, that shift instead comes from fits of ours to how tightly its structure is held, made on about 4,000 calculated states. With each face left out in turn, they miss those states' thermal part by 5% on average (about threefold in a rate at 250 °C). They're less sure in the most crowded states, and at a top that is no saddle. On a conductor's layer the same fits are used, and are less sure, since they were made on insulators. They're corrected there by half of their mean miss on the clean face, for that precursor or else for others. Every site is taken to cover 0.2 nm², to match the calculated one, to ignore its neighbours and to trap each molecule that strikes it while it's empty. Desorption follows from that by detailed balance. “At once” marks a constant over kT/h, about 10¹³ s⁻¹, where this theory fails and no spread is given. A reaction's rate is how fast an unreacted site is converted for good, if that were its only reaction. A product can fall back until its by-product leaves, or until a further step uses it up, which is assumed to take a second. Only the time that a site spends unreacted is counted, so a rate can exceed that step's. A reaction with no barrier, whose product lies below the bound molecule, is taken straight from the gas, with no wait as that molecule, so its rate is an upper limit. An H atom that splits off an arriving molecule on a metal is assumed not to return. The rate includes the wait for a molecule, so it can't exceed the collisions, and methods that all reach that limit may still differ on the barrier. Tunnelling, other conformers and a weakly bound molecule's free gliding are left out, so the spread isn't the whole error. These are single steps on an ideal face, and not rates of growth.", "celsius": [150, 250, 350], "pressures_Pa": {"precursor": 10, "inhibitor": 100}}, "surfaces": {"W(110)": {"is": "bare W(110)", "work_function_eV": {"r²SCAN+rVV10": 4.99}}, "Si₃N₄": {"is": "amorphous Si₃N₄ with 4.3 NH₂ and 4.3 NH per nm²", "note": "This is one patch of 1.2 nm² of one glass, whose sites differ from each other and from other patches'. Its top has tetrahedra that share an edge, which may be unusually reactive.", "slab's_band_edges_from_the_vacuum_eV": {"r²SCAN+rVV10": {"highest_filled": -4.53, "lowest_empty": -0.76}, "HSE06-D3(BJ)": {"highest_filled": -5.15, "lowest_empty": -0.75}}}}, "precursor_on_the_clean_surfaces": {"W(110)": {"cell": "1.13 nm², 64 atoms before the gas, 3×3 k-points and 510 eV", "whole_molecule": {"held_by": "3 bonds between its Hf and the face's W and 3 bonds between its N and the face's W", "shortest_distances_Å": {"its Hf to the face's W": 2.97, "its N to the face's W": 2.3}, "its_most_stretched_bond": "Hf–N, by 7%", "bader_charge_of_the_bound_molecule_e": -0.37, "binding_energy_eV": {"r²SCAN+rVV10": -4.02, "rev-vdW-DF2": -3.41, "optB88-vdW": -3.36, "spread": "0.66 eV (16%)"}, "vibrations": "calculated", "desorption": {"log10_prefactor_per_second_at_250_C": 23.8, "log10_rate_constant_per_second": {"r²SCAN+rVV10": [-23.7, -14.6, -8.5], "rev-vdW-DF2": [-16.6, -8.8, -3.6], "optB88-vdW": [-15.9, -8.3, -3.2], "spread": [7.8, 6.3, 5.3]}}}, "fastest_reaction_by_r²SCAN+rVV10_at_250_C": {"equation": "Hf(NMe₂)₄ → C₈H₂₃HfN₄* + H*, by C–H scission", "sort": "scission of one of its C–H bonds", "lengths_at_its_top_Å": {"C–H, parting": 1.48}, "bader_charge_of_the_gas's_atoms_at_its_end_e": -1.24, "barrier_eV": {"r²SCAN+rVV10": 0.4, "rev-vdW-DF2": 0.37, "optB88-vdW": 0.44, "spread": "0.07 eV (18%)"}, "reaction_energy_eV": {"r²SCAN+rVV10": -4.89, "rev-vdW-DF2": -4.13, "optB88-vdW": -3.96, "spread": "0.93 eV (19%)"}, "vibrations": "calculated", "log10_prefactor_per_second_at_250_C": 13.2}, "log10_rate_of_the_fastest_reaction_per_site_per_second": {"r²SCAN+rVV10": [4.1, 4.1, 4.0], "rev-vdW-DF2": [4.1, 4.1, 4.0], "optB88-vdW": [4.1, 4.1, 4.0], "spread": [0.0, 0.0, 0.0]}, "other_reactions": [{"equation": "Hf(NMe₂)₄ → Hf(NMe₂)₃* + NMe₂*", "doubts": ["Some of these results are doubtful; see the notes after them."], "r²SCAN+rVV10": {"reaction_energy_eV": -4.24}, "notes_on_the_results": {"doubts": ["At 250 °C its product mostly falls back.", "One of its bonds parts where no saddle was located, so its saddle is that of another stage."]}}]}, "Si₃N₄": {"cell": "1.16 nm², 105 atoms before the gas, 1×1 k-points and 510 eV", "doubts": ["Some of these results are doubtful; see the notes after them."], "whole_molecule": {"held_by": "1 bond between its N and the face's Si and 2 bonds between its Hf and the face's N", "shortest_distances_Å": {"its N to the face's Si": 1.94, "its Hf to the face's N": 2.43}, "its_most_stretched_bond": "Hf–N, by 20%", "bader_charge_of_the_bound_molecule_e": -0.08, "binding_energy_eV": {"r²SCAN+rVV10": -1.25, "rev-vdW-DF2": -0.98, "optB88-vdW": -1.29, "HSE06-D3(BJ)": -1.34, "ωB97M-V": -1.46, "spread": "0.48 eV (38%)"}, "vibrations": "calculated", "desorption": {"log10_prefactor_per_second_at_250_C": 23.6, "log10_rate_constant_per_second": {"r²SCAN+rVV10": [10.5, 13.0, "at once"], "rev-vdW-DF2": ["at once", "at once", "at once"], "optB88-vdW": [9.9, 12.6, "at once"], "HSE06-D3(BJ)": [9.3, 12.1, "at once"], "ωB97M-V": [7.9, 10.9, 13.0]}}}, "fastest_reaction_by_r²SCAN+rVV10_at_250_C": {"equation": "N–H* + Hf(NMe₂)₄ → N–Hf(NMe₂)₃* + HNMe₂", "doubts": ["Some of these results are doubtful; see the notes after them."], "sort": "exchange of its NMe₂ with the face's N–H", "lengths_at_its_top_Å": {"N–H, parting": 1.32, "H–N, forming": 1.27, "Hf–N, forming": 2.56}, "barrier_eV": {"r²SCAN+rVV10": 0.34, "rev-vdW-DF2": 0.35, "optB88-vdW": 0.35, "HSE06-D3(BJ)": 0.41, "ωB97M-V": 0.47, "spread": "0.13 eV (38%)"}, "top_eV": {"r²SCAN+rVV10": -0.91, "rev-vdW-DF2": -0.63, "optB88-vdW": -0.94, "HSE06-D3(BJ)": -0.93, "ωB97M-V": -0.99, "spread": "0.36 eV (40%)"}, "reaction_energy_with_the_by_product_in_the_gas_eV": {"r²SCAN+rVV10": -0.33, "rev-vdW-DF2": -0.21, "optB88-vdW": -0.4, "HSE06-D3(BJ)": -0.52, "ωB97M-V": -0.39, "spread": "0.31 eV (94%)"}, "the_same_with_the_product_settled_to_a_lower_form_which_the_rates_do_not_use_eV": {"r²SCAN+rVV10": -1.11, "rev-vdW-DF2": -0.92, "optB88-vdW": -1.14, "HSE06-D3(BJ)": -1.28, "ωB97M-V": -1.27, "spread": "0.36 eV (32%)"}, "desorption_barrier_of_the_by_product_eV": {"r²SCAN+rVV10": 0.65, "rev-vdW-DF2": 0.51, "optB88-vdW": 0.64, "HSE06-D3(BJ)": 0.53, "ωB97M-V": 0.73, "spread": "0.22 eV (34%)"}, "vibrations": "calculated", "log10_prefactor_per_second_at_250_C": 13.1, "notes_on_the_results": {"doubts": ["A neighbouring proton served, and at the path's end its group hasn't got the reacting group's own in return.", "On its path the molecule comes near its periodic image, so the values include that contact."]}}, "log10_rate_of_the_fastest_reaction_per_site_per_second": {"r²SCAN+rVV10": [3.3, 1.8, 0.5], "rev-vdW-DF2": [0.6, -0.8, -1.7], "optB88-vdW": [3.8, 2.1, 0.8], "HSE06-D3(BJ)": [3.8, 2.1, 0.7], "ωB97M-V": [3.9, 2.6, 1.1], "spread": [3.3, 3.4, 2.8]}, "other_reactions": [{"equation": "Hf(NMe₂)₄ → HfC₈H₂₄N₄*, with new covalent bonds, with further changes of bonds", "doubts": ["Some of these results are doubtful; see the notes after them."], "r²SCAN+rVV10": {"reaction_energy_eV": -2.14}, "notes_on_the_results": {"doubts": ["Bonds other than its own changed too, and the energies include that.", "Its reaction energy is that of a lower form of the product, to which no way was calculated."]}}], "notes_on_the_results": {"doubts": ["The bound molecule has a bond far longer than in the gas (Hf–N, by 20%), so it's only loosely called whole."]}}}, "inhibitor_on_the_clean_surfaces": {"W(110)": {"cell": "1.13 nm², 64 atoms before the gas, 3×3 k-points and 510 eV", "whole_molecule": {"held_by": "3 bonds between its Si and the face's W and 3 bonds between its H and the face's W", "shortest_distances_Å": {"its Si to the face's W": 2.5, "its H to the face's W": 1.79}, "its_most_stretched_bond": "Si–H, by 20%", "bader_charge_of_the_bound_molecule_e": -0.71, "binding_energy_eV": {"r²SCAN+rVV10": -3.58, "rev-vdW-DF2": -3.04, "optB88-vdW": -2.85, "spread": "0.73 eV (20%)"}, "vibrations": "calculated", "desorption": {"log10_prefactor_per_second_at_250_C": 18.7, "log10_rate_constant_per_second": {"r²SCAN+rVV10": [-24.1, -15.9, -10.4], "rev-vdW-DF2": [-17.7, -10.7, -6.0], "optB88-vdW": [-15.4, -8.9, -4.5], "spread": [8.7, 7.0, 5.9]}}}, "fastest_reaction_by_r²SCAN+rVV10_at_250_C": {"equation": "SiH₃(nBu) → SiH₂(nBu)* + H*", "doubts": ["Some of these results are doubtful; see the notes after them."], "sort": "scission of its Si–H bond", "bader_charge_of_the_gas's_atoms_at_its_end_e": -0.95, "reaction_energy_eV": {"r²SCAN+rVV10": -3.84, "rev-vdW-DF2": -3.27, "optB88-vdW": -3.07, "spread": "0.77 eV (20%)"}, "vibrations": "calculated", "notes_on_the_results": {"doubts": ["No barrier was found on the path to its product, so its rate is an upper limit.", "Its reaction energy is that of a lower form of the product, to which no way was calculated."]}}, "log10_rate_of_the_fastest_reaction_per_site_per_second": {"r²SCAN+rVV10": [5.4, 5.4, 5.4], "rev-vdW-DF2": [5.4, 5.4, 5.4], "optB88-vdW": [5.4, 5.4, 5.4], "spread": [0.0, 0.0, 0.0]}, "other_reactions": [{"equation": "SiH₃(nBu) → C₄H₁₁Si* + H*, by C–H scission", "doubts": ["Some of these results are doubtful; see the notes after them."], "r²SCAN+rVV10": {"reaction_energy_eV": -3.52}, "notes_on_the_results": {"doubts": ["Another proposed path, which might be lower, came to nothing in DFT."]}}]}, "Si₃N₄": {"cell": "1.16 nm², 105 atoms before the gas, 1×1 k-points and 510 eV", "whole_molecule": {"held_by": "no bond or hydrogen bond, going by distances", "shortest_distances_Å": {"its Si to the face's N": 3.16}, "bader_charge_of_the_bound_molecule_e": -0.03, "binding_energy_eV": {"r²SCAN+rVV10": -0.66, "rev-vdW-DF2": -0.6, "optB88-vdW": -0.81, "HSE06-D3(BJ)": -0.81, "ωB97M-V": -0.77, "spread": "0.21 eV (32%)"}, "vibrations": "calculated", "desorption": {"log10_prefactor_per_second_at_250_C": 17.4, "log10_rate_constant_per_second": {"r²SCAN+rVV10": [10.8, 12.1, 12.9], "rev-vdW-DF2": [11.5, 12.6, "at once"], "optB88-vdW": [9.0, 10.6, 11.7], "HSE06-D3(BJ)": [9.0, 10.6, 11.7], "ωB97M-V": [9.5, 11.0, 12.0], "spread": [2.5, 2.0, null]}}}, "fastest_reaction_by_r²SCAN+rVV10_at_250_C": {"equation": "N–H* + SiH₃(nBu) → N–SiH₂(nBu)* + H₂", "sort": "exchange of its H with the face's N–H", "lengths_at_its_top_Å": {"N–H, parting": 1.21, "Si–H, parting": 1.87, "H–H, forming": 1.17, "Si–N, forming": 1.85}, "barrier_eV": {"r²SCAN+rVV10": 1.54, "rev-vdW-DF2": 1.52, "optB88-vdW": 1.6, "HSE06-D3(BJ)": 1.55, "ωB97M-V": 1.72, "spread": "0.20 eV (13%)"}, "top_eV": {"r²SCAN+rVV10": 0.88, "rev-vdW-DF2": 0.93, "optB88-vdW": 0.8, "HSE06-D3(BJ)": 0.74, "ωB97M-V": 0.95, "spread": "0.21 eV (24%)"}, "reaction_energy_with_the_by_product_in_the_gas_eV": {"r²SCAN+rVV10": -0.86, "rev-vdW-DF2": -0.82, "optB88-vdW": -1.02, "HSE06-D3(BJ)": -0.96, "ωB97M-V": -0.95, "spread": "0.20 eV (23%)"}, "desorption_barrier_of_the_by_product_eV": {"r²SCAN+rVV10": 0.07, "rev-vdW-DF2": 0.06, "optB88-vdW": 0.08, "HSE06-D3(BJ)": 0.08, "ωB97M-V": 0.08, "spread": "0.02 eV"}, "vibrations": "calculated", "log10_prefactor_per_second_at_250_C": 11.6}, "log10_rate_of_the_fastest_reaction_per_site_per_second": {"r²SCAN+rVV10": [-10.4, -8.5, -7.2], "rev-vdW-DF2": [-10.9, -8.9, -7.6], "optB88-vdW": [-9.4, -7.7, -6.6], "HSE06-D3(BJ)": [-8.7, -7.1, -6.1], "ωB97M-V": [-11.2, -9.2, -7.8], "spread": [2.5, 2.1, 1.7]}}}, "inhibitor_layers": {"W(110)": {"form": "a layer of SiC₄H₁₁ from SiH₃(nBu), held by Si–W bonds (SiH₃(nBu) → SiC₄H₁₁* + ½ H₂)", "molecules_in_the_cell": 7, "molecules_per_nm2": 4.7, "height_Å": 7.7, "bonds_to_the_face": {"Si–W": {"for_each_molecule": 3.0, "mean_Å": 2.53}}, "share_of_the_face_hidden_from_above": 0.98, "widest_opening_from_above_Å": 0.8, "widest_opening_with_one_missing_Å": 2.1, "energy_of_adding_the_first_eV": {"r²SCAN+rVV10": -2.89, "rev-vdW-DF2": -2.52, "optB88-vdW": -2.39, "spread": "0.50 eV (17%)"}, "loss_by_heat": {"equation": "C₄H₁₁Si* → C₄H₉* + H₂Si*", "doubts": ["Some of these results are doubtful; see the notes after them."], "reaction_energy_eV": {"r²SCAN+rVV10": 1.71, "rev-vdW-DF2": 1.58, "optB88-vdW": 1.59, "spread": "0.13 eV (8%)"}, "vibrations": "calculated and estimated", "log10_rate_of_crossing_its_top_per_molecule_per_second": {"r²SCAN+rVV10": [-12.3, -7.4, -4.1], "rev-vdW-DF2": [-10.6, -6.0, -2.9], "optB88-vdW": [-10.8, -6.2, -3.1], "spread": [1.7, 1.4, 1.2]}, "notes_on_the_results": {"doubts": ["By r²SCAN+rVV10 at 250 °C its product mostly falls back, so its rate of crossing is an upper limit on its decomposing by this path.", "A stretch of its way has no located saddle, and a higher one may lie there.", "In C₄H₁₁Si* → C₄H₉* + H₂Si* nothing was followed to the gas. Its products lie where the path ended, which may be far above their lowest places. So the molecule may decompose nearly as fast as it crosses that top."]}}, "notes_on_the_results": {"doubts": ["With one more molecule, other bonds changed as DFT relaxed it, so a denser layer of further products may form."]}}, "Si₃N₄": {"no_layer": "No layer was built, since by r²SCAN+rVV10 the whole molecule leaves within a second even at 100 °C, and no reaction that was found would leave a lasting product within an hour at 1 kPa and up to 400 °C."}}, "precursor_on_a_full_layer": {"W(110)": {"cell": "1.48 nm², with 196 atoms in the slab and its layer, 2×2 k-points and a cutoff of 510 eV", "whole_molecule": {"held_by": "no bond or hydrogen bond, going by distances", "shortest_distances_Å": {"its Hf to an inhibitor's H": 3.18}, "height_of_its_Hf_above_the_undisturbed_layer's_highest_heavy_atom_Å": 3.2, "bader_charge_of_the_bound_molecule_e": 0.02, "binding_energy_eV": {"r²SCAN+rVV10": -0.62, "rev-vdW-DF2": -0.54, "optB88-vdW": -0.85, "spread": "0.31 eV (50%)"}, "vibrations": "estimated", "desorption": {"log10_rate_constant_per_second": {"r²SCAN+rVV10": ["at once", "at once", "at once"], "rev-vdW-DF2": ["at once", "at once", "at once"], "optB88-vdW": [10.3, 12.0, "at once"]}}}, "fastest_reaction_by_r²SCAN+rVV10_at_250_C": {"doubts": ["Some of these results are doubtful; see the notes after them."], "sort": "scission of one of its C–H bonds", "lengths_at_its_top_Å": {"C–H, parting": 1.96}, "barrier_eV": {"r²SCAN+rVV10": 2.65, "rev-vdW-DF2": 2.87, "optB88-vdW": 2.74, "spread": "0.22 eV (8%)"}, "reaction_energy_eV": {"r²SCAN+rVV10": 1.12, "rev-vdW-DF2": 1.27, "optB88-vdW": 0.87, "spread": "0.40 eV (36%)"}, "vibrations": "estimated", "log10_prefactor_per_second_at_250_C": 9.1, "notes_on_the_results": {"doubts": ["By r²SCAN+rVV10 at 250 °C its H could return within a second, so its rate holds only if that H is carried off.", "Its product has a HfC₈H₂₃N₄ with no bond to the face or the layer. Whether that would stay wasn't calculated."]}}, "log10_rate_of_the_fastest_reaction_per_site_per_second": {"r²SCAN+rVV10": [-28.9, -24.5, -21.6], "rev-vdW-DF2": [-32.4, -27.4, -24.0], "optB88-vdW": [-27.2, -23.2, -20.4], "spread": [5.2, 4.2, 3.6]}}}, "comparison": {"about": "These are calculated steps on ideal slabs, and no forecast of whether or where a film grows, even where the methods agree. A rule that we built on such steps called 22 of 50 published cases of selective deposition rightly (44%), where always saying “no selectivity” gets 25. What follows comes from the same states as the rates above. The precursor's uptake is how often an empty site gains it for at least a second. Where the bound molecule stays that long, every collision is assumed to count, less any that a calculated saddle before that state turns back. Otherwise it's the collisions times the chance of its likeliest reaction that leaves its central atom there. It has a range where a product can fall back or carry that atom off, or where the whole molecule, if it ignored its neighbours, would fill most sites but leaves within a second, as the further step that uses that state up takes a second or no time. Where r²SCAN+rVV10 has a by-product leave within that second, its calculated exit is the further step, and gives no range. By our own criterion the inhibitor stays where a lone molecule takes the layer's form within 100 s at 100 Pa, and then can't return to the gas within a second. A form that loses an H to a metal, or an acidic one to a bare metallic nitride's N or a metal's adsorbed O (whose hop to the metal is assumed), stays instead unless it's over 0.2 eV uphill in free energy, with that H adsorbed or gone as H₂ at 0.1 Pa, and always where we lack the H's energy. The layer is then taken to be complete, unless heat removes one of its molecules, or takes one over the top of a scission on a metal (other than a β hydrogen's), within a second, which may only thin it, and the precursor then has no rate. Nor has it where a form that wouldn't last crosses such a top, or loses one of two fragments other than H, sooner than it returns to the gas. Otherwise, where no form stays the surface is taken to be clean, though a few molecules may still break there, and where only another form does, whose layer wasn't calculated, the precursor has no rate. A layer is full by our own cut-off on what a further molecule gains, and a missing molecule's site is as it was before the inhibitor came. Further bonds, cross-links and reactions of a molecule's leftover ligands are left out, and only a few sorts of loss were searched. A form that has given off a by-product is assumed not to return, though on a hydroxylated oxide it might, by taking a neighbouring OH's proton.", "the_inhibitor's_fate": {"W(110)": {"r²SCAN+rVV10": ["stays", "stays", "stays"], "rev-vdW-DF2": ["stays", "stays", "stays"], "optB88-vdW": ["stays", "stays", "stays"]}, "Si₃N₄": {"r²SCAN+rVV10": ["reacts too slowly to stay", "reacts too slowly to stay", "reacts too slowly to stay"], "rev-vdW-DF2": ["reacts too slowly to stay", "reacts too slowly to stay", "reacts too slowly to stay"], "optB88-vdW": ["reacts too slowly to stay", "reacts too slowly to stay", "reacts too slowly to stay"], "HSE06-D3(BJ)": ["reacts too slowly to stay", "reacts too slowly to stay", "reacts too slowly to stay"], "ωB97M-V": ["reacts too slowly to stay", "reacts too slowly to stay", "reacts too slowly to stay"]}}, "log10_of_the_precursor's_uptake_on_W(110)_over_that_on_Si₃N₄": {"without the inhibitor": {"r²SCAN+rVV10": [0.8, 2.3, 3.5], "rev-vdW-DF2": [3.5, 4.9, 5.8], "optB88-vdW": [0.3, 1.9, 3.3], "spread": [3.2, 3.0, 2.5]}}, "at_250_C": {"the inhibitor": "By r²SCAN+rVV10, on W(110) the inhibitor stays, and on Si₃N₄ it reacts too slowly to stay. On W(110) each of its molecules keeps a reactive group on its Si, whose further reactions are left out. On W(110) no rate is given for the layer's loss by H₂O.", "without the inhibitor": "By r²SCAN+rVV10, on W(110) the precursor binds by 4.0 eV and stays, and is assumed to be taken up at every collision, which is an upper limit, as any barrier on its way in is left out. On Si₃N₄ the precursor is taken up by reacting (N–H* + Hf(NMe₂)₄ → N–Hf(NMe₂)₃* + HNMe₂), at about 10^2 s⁻¹. Its calculated uptake is at least tenfold faster on W(110) by all 3 methods. It's over 1 s⁻¹ on both by r²SCAN+rVV10 and optB88-vdW."}}, "run_times": {"about": "Measured hours of all the calculations that this pair draws on, most of which other records share. A card is a GPU.", "programs": ["dft", "dft", "PET-MAD-S 1.6.0", "simple-dftd3 1.7"], "r²SCAN+rVV10": {"core_hours": 1116.01}, "rev-vdW-DF2": {"core_hours": 167.71}, "optB88-vdW": {"core_hours": 179.3}, "HSE06-D3(BJ)": {"core_hours": 11.36, "card_hours": 0.05}, "ωB97M-V": {"core_hours": 22.97, "card_hours": 0.09}, "searches, and other runs": {"core_hours": 440.33, "card_hours": 0.19}}}